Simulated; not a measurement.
{"formula": "Bi2I4O13", "space_group": "P2_12_12_1", "property": "the band gap in LAK, TASK, mTASK or HLE17, semilocal stand-ins for a hybrid", "method": {"name": "a meta-GGA made for gaps, starting from the crystal as relaxed in r²SCAN", "program": "VASP 6.6.1", "settings": {"functional": "HLE17"}, "run_in": "HLE17", "in_general": "Each meta-GGA is self-consistent on the ground state's structure and magnetic order, without spin–orbit coupling. Against measured gaps, our mean signed errors for s–p semiconductors and for insulators over 4.5 eV were: TASK +0.1 and −0.5 eV, mTASK +0.4 and +0.5, LAK −0.2 and −2.4, HLE17 −0.3 and −1.7, and r²SCAN −0.6 and −2.5. All were low for oxides with empty d shells, and TASK averaged −0.7 in oxides and fluorides. VASP gives the levels, and our own scripts find the band edges. Any check in GPAW calls Libxc through a wrapper of our own for LAK and HLE17, and makes some of its PAW files afresh.", "caveats": ["HLE17's authors scaled its exchange and correlation empirically, partly to match semiconductors' measured band gaps, and this crystal may have been among those used."]}, "values": {"band_gap_in_HLE17_in_eV": 3.59, "excess_of_the_least_direct_gap_over_the_band_gap_in_HLE17_in_eV": 0}, "structure": {"cell": {"a": 5.763, "b": 12.386, "c": 16.952}, "sites": [["Bi", "4a", 0.2115, 0.1535, 0.174], ["Bi", "4a", 0.2317, 0.5127, 0.2031], ["I", "4a", 0.0607, 0.1409, 0.9694], ["I", "4a", 0.1172, 0.5485, 0.9272], ["I", "4a", 0.1839, 0.8286, 0.2368], ["I", "4a", 0.2377, 0.8334, 0.9099], ["O", "4a", 0.0257, 0.0695, 0.3968], ["O", "4a", 0.0384, 0.5076, 0.5588], ["O", "4a", 0.0408, 0.6324, 0.4263], ["O", "4a", 0.0619, 0.1673, 0.5574], ["O", "4a", 0.0787, 0.5358, 0.8203], ["O", "4a", 0.094, 0.9446, 0.5509], ["O", "4a", 0.087, 0.3307, 0.2028], ["O", "4a", 0.0902, 0.8465, 0.8145], ["O", "4a", 0.1012, 0.2897, 0.39], ["O", "4a", 0.0908, 0.9829, 0.2239], ["O", "4a", 0.1068, 0.1528, 0.8147], ["O", "4a", 0.1322, 0.6671, 0.2633], ["O", "4a", 0.1923, 0.717, 0.5606]], "relaxed_in": "r²SCAN", "starting_structure": "a measured one from the Crystallography Open Database"}, "notes_on_the_results": {"notes": ["Band gap in HLE17, by VASP, on the structure that r²SCAN gave: 3.59 eV, direct, at Γ.", "Band gap in r²SCAN itself, by our DFT code in the ground state: 3.62 eV, direct, at Γ."]}, "run_times": {"this_calculation": ["VASP, HLE17 ground state and band-edge search (76 atoms, 8 k-points): 99 min on 16 vCPUs (Intel Xeon)."]}}